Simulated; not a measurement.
{"formula": "TaPt3", "space_group": "P2_1/m", "property": "relaxed structure and ground state", "method": {"name": "revPBE+D3", "program": "dft", "in_general": "The crystal is relaxed with density functional theory in a plane-wave PAW code, using revPBE+D3, with spin. That is revPBE, a GGA functional, with the D3(BJ) correction for dispersion forces. DFT starts from a learned potential's guess (PET-MAD or PET-OMat) where that lies near the starting structure, and from the starting structure too where the guess goes far. A few collinear magnetic orders are tried wherever a moment survives, and the relaxation keeps the starting symmetry unless such an order lowers it. All this is at 0 K, for perfectly ordered crystals, without zero-point energy, spin–orbit coupling or a Hubbard U."}, "structure": {"cell": {"a": 4.856, "b": 5.521, "c": 9.248, "beta": 100.64}, "sites": [["Ta", "2e", 0.1206, 0.25, 0.3774], ["Ta", "2e", 0.2885, 0.25, 0.8731], ["Pt", "2e", 0.7071, 0.25, 0.1277], ["Pt", "2e", 0.8902, 0.25, 0.6245], ["Pt", "4f", 0.2082, 0.0012, 0.1232], ["Pt", "4f", 0.3801, -0.0012, 0.6257]], "relaxed_in": "revPBE+D3", "starting_structure": "a measured one from the Crystallography Open Database", "before_relaxation": {"space_group": "P2_1/m", "cell": {"a": 4.869, "b": 5.537, "c": 9.267, "beta": 100.59}, "sites": [["Ta", "2e", 0.125, 0.25, 0.375], ["Ta", "2e", 0.2917, 0.25, 0.875], ["Pt", "2e", 0.7083, 0.25, 0.125], ["Pt", "2e", 0.875, 0.25, 0.625], ["Pt", "4f", 0.2083, 0, 0.125], ["Pt", "4f", 0.375, 0, 0.625]]}}, "values": {"volume_Å3_per_atom": 15.23, "density_g_per_cm3": 20.88, "formation_energy_eV_per_atom": -0.739, "band_gap_eV": 0.0, "magnetic_order": "none"}, "measured": ["Measured at an unlisted temperature: a = 4.869 Å, b = 5.537 Å, c = 9.267 Å and β = 100.59° (Transactions of the Metallurgical Society of AIME 233, 855, 1965; COD 1523695). The relaxed volume is 0.8% smaller. In the measured cell, the relaxed fractional coordinates put every atom within 0.08 Å of its measured place."], "notes_on_the_results": {"notes": ["Relaxed TaPt₃: space group P2_1/m, 16 atoms in the primitive cell, 15.23 Å³ per atom, 20.88 g/cm³", "Neighbours: Ta1 has 12 Pt at 2.72 to 2.82 Å [anticuboctahedron]. Ta2 has 12 Pt at 2.72 to 2.81 Å [cuboctahedron]. Pt1 has 4 Ta (2 at 2.76, 1 at 2.77 and 1 at 2.81 Å) and 8 Pt (2 at 2.76, 2 at 2.78 and 4 at 2.80 Å) [cuboctahedron]. Pt2 has 4 Ta (2 at 2.72 and 2 at 2.76 Å) and 8 Pt at 2.75 to 2.84 Å [anticuboctahedron]. Pt3 has 8 Pt at 2.75 to 2.83 Å and 4 Ta at 2.78 to 2.82 Å [cuboctahedron]. Pt4 has 8 Pt at 2.75 to 2.84 Å and 4 Ta (2 at 2.78 and 2 at 2.79 Å) [anticuboctahedron]. The shortest Ta–Ta distance is 3.89 Å.", "Formation energy: −0.739 eV per atom, from bcc Ta (space group Im-3m) and fcc Pt (space group Fm-3m).", "Magnetism: no moments. No lower state came from starting with parallel spins.", "Band gap (revPBE+D3): none, so it is a metal. The density of states at the Fermi level, averaged over about 0.1 eV, is 0.36 per eV per atom."]}, "run_times": {"this_calculation": ["The learned potential PET-MAD, first guess at the structure, which DFT may not use (16 atoms): 11 s on 4 vCPUs (AMD EPYC).", "revPBE+D3 single point, 2 runs (16 atoms): 13 s (144 k-points, light settings) and 23 s (36 k-points, spin-polarised) on 4 vCPUs (Intel Xeon).", "revPBE+D3 single point, 3 runs (16 atoms): from 6 s (144 k-points, spin-polarised, light settings) to 9 s (400 k-points) on 16 vCPUs (AMD EPYC), summing to 22 s.", "revPBE+D3 relaxation (16 atoms, 168 k-points, 5 steps): 10 s on 16 vCPUs (AMD EPYC).", "revPBE+D3 single point with band energies (16 atoms, 192 k-points, bands at 276 k-points): 15 s on 16 vCPUs (AMD EPYC).", "s-dftd3, D3 dispersion energies at several volumes (16 atoms): 1 s on 4 vCPUs (Intel Xeon).", "Together these used 16 vCPU-minutes."]}}